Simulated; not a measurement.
{"formula": "Sr3Ag4Zn4", "space_group": "Immm", "property": "electric field gradients and quadrupole couplings", "method": {"name": "r²SCAN", "program": "dft", "known_error": "In our tests on 74 crystals, 83 quadrupole couplings of various elements lay typically 10% from the measured ones, and within 25% four times in five, though small ones can be far off."}, "notes": ["The gradients are for atoms at rest. Vzz is the tensor's principal value of largest size. A coupling is the size of eQVzz/h, for the isotope's tabulated quadrupole moment Q (Stone, IAEA, INDC(NDS)-0833, 2021). A site's number counts its element's sites in the structure's order."], "caution": "Some of these results are doubtful; see the notes after them.", "values": {"sites": {"Sr1": {"Vzz_1e21_V_per_m2": -1.92, "asymmetry": 0.07, "isotope": "87Sr", "quadrupole_coupling_size_MHz": 14.2, "highest_NQR_line_MHz": 2.36}, "Sr2": {"Vzz_1e21_V_per_m2": -1.52, "asymmetry": 0.14, "isotope": "87Sr", "quadrupole_coupling_size_MHz": 11.2, "highest_NQR_line_MHz": 1.87}, "Ag1": {"Vzz_1e21_V_per_m2": 2.53, "asymmetry": 0.54}, "Ag2": {"Vzz_1e21_V_per_m2": 10.0, "asymmetry": 0.27}, "Zn1": {"Vzz_1e21_V_per_m2": 6.04, "asymmetry": 0.4, "Vzz_axis": "along a", "isotope": "67Zn", "quadrupole_coupling_size_MHz": 17.8, "highest_NQR_line_MHz": 5.18}, "Zn2": {"Vzz_1e21_V_per_m2": -1.75, "asymmetry": 0.14, "Vzz_axis": "along c (towards a neighbouring Ag)", "isotope": "67Zn", "quadrupole_coupling_size_MHz": 5.17, "highest_NQR_line_MHz": 1.54}}}, "structure": {"cell": {"a": 4.36, "b": 4.513, "c": 26.883}, "sites": [["Sr", "2a", 0, 0, 0], ["Sr", "4j", 0.5, 0, 0.3519], ["Ag", "4i", 0, 0, 0.2509], ["Ag", "4j", 0.5, 0, 0.0987], ["Zn", "4i", 0, 0, 0.4522], ["Zn", "4j", 0.5, 0, 0.1966]], "relaxed_in": "r²SCAN", "starting_structure": "a calculated one from the Alexandria database"}, "ground_state": {"method": "r²SCAN", "program": "dft", "energy_above_hull_meV_per_atom": 34, "magnetic_order": "none"}, "notes_on_the_results": {"notes": ["At Zn2, a coarser mesh of k-points changes the gradient by 13%.", "At Sr1, Sr2, Ag1 and Ag2, a coarser mesh of k-points may change the gradient by up to a quarter, or by 0.04 × 10²¹ V/m² where it is small."]}, "run_times": {"this_property": ["r²SCAN single point with electric field gradients, 2 runs (11 atoms): 15 s (432 k-points) and 24 s (768 k-points) on 16 vCPUs (AMD EPYC)."]}}